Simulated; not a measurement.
{"formula": "ZnNi3(P2O7)2", "space_group": "P2_1/c", "property": "refractive index and optical absorption", "method": {"name": "r²SCAN+U by independent particles, moved to HSE06's gap, without excitons, local fields, phonons or spin–orbit coupling", "program": "dft", "known_error": "We have no test on magnets, and in our tests on 54 other crystals with direct gaps over 1.2 eV, it missed the refractive index measured below the gap by 3% on average."}, "notes": ["In a magnet one shift for all transitions is crude, and those within an ion's own shell, which colour many such crystals, are missing.", "The onsets share the error of HSE06's gap. In our tests on 44 magnetic insulators of 3d metals, HSE06 missed the measured gap, mostly an edge of absorption, by 0.7 eV on average, and was usually too wide.", "Coordinates of k are in the reciprocal axes of the conventional cell.", "The remaining notes are on the crystal's structure and ground state.", "In our tests on oxides of divalent Mn or Ni, the gap in r²SCAN with a U was mostly too narrow, by up to 1.8 eV.", "r²SCAN+U can choose the wrong magnetic order, or give one to a crystal that really has none."], "values": {"refractive_index_at_long_wavelengths": 1.75, "electronic_permittivity": 3.05, "refractive_index_at_589_nm": 1.76, "birefringence_at_long_wavelengths": 0.003, "birefringence_at_589_nm": 0.004, "abbe_number": 60, "onset_of_direct_absorption_at_1_per_μm_eV": 5.36, "onset_above_band_gap_eV": 0.06, "onset_of_direct_absorption_at_10_per_μm_eV": 6.45, "direct_absorption_at_589_nm_per_μm": 0, "efficiency_of_an_ideal_solar_cell_0.5_μm_thick_by_direct_absorption_percent": 0.0}, "structure": {"cell": {"a": 7.207, "b": 7.27, "c": 9.58, "beta": 113.9}, "sites": [["Zn", "2a", 0, 0, 0], ["Ni", "2b", 0.5, 0, 0], ["Ni", "4e", 0.32, 0.1281, 0.4789], ["P", "4e", 0.0869, 0.0962, 0.6961], ["P", "4e", 0.3629, 0.7031, 0.1844], ["O", "4e", 0.1229, 0.2422, 0.5955], ["O", "4e", 0.1271, 0.5553, 0.8264], ["O", "4e", 0.1584, 0.5956, 0.153], ["O", "4e", 0.2244, 0.1277, 0.8666], ["O", "4e", 0.2983, 0.6161, 0.5973], ["O", "4e", 0.4764, 0.5831, 0.1152], ["O", "4e", 0.4689, 0.7131, 0.3575]], "relaxed_in": "r²SCAN+U (U = 2.4 eV on Ni)", "starting_structure": "a calculated one from the Materials Project"}, "ground_state": {"method": "r²SCAN+U", "program": "dft", "energy_above_hull_meV_per_atom": 44, "magnetic_order": "antiferromagnetic"}, "notes_on_the_results": {"notes": ["Every transition is moved up by 1.27 eV, which makes the least direct gap 5.32 eV, as in HSE06. That is also its band gap, to within 0.02 eV.", "The transition across r²SCAN+U's least direct gap, at a point near k = (0.29, 0.22, 0.04), is forbidden or nearly so: its Kane energy 2|p|²/m is under 0.01 eV. No transition at that point up to 3.0 eV higher has a mean Kane energy of 1 eV.", "Some polarisation reaches 1 per μm at 5.34 eV, and at 5.59 eV all of them do, a spread of 0.25 eV. The first polarisation lies nearly perpendicular to the ab plane and the last along b, 90° apart. In between, the strongest absorption falls back to 1.1 per μm, at 5.52 eV.", "Up to 12 eV, the mean ε₂, smoothed by 0.1 eV, has a peak of 1.3 at 8.1 eV."]}, "run_times": {"this_property": ["HSE06 single point with band energies (44 atoms, 18 k-points, bands at 9 k-points, spin-polarised): 70 s on 32 vCPUs (AMD EPYC).", "r²SCAN+U single point with independent-particle optics (44 atoms, 90 k-points, 310 bands, k·p interpolation between the k-points, spin-polarised): 7.2 min on 16 vCPUs (Intel Xeon).", "r²SCAN+U single point with independent-particle optics (44 atoms, 90 k-points, 1 k-point for the optics, 98 empty bands, spin-polarised): 2.9 min on 16 vCPUs (AMD EPYC).", "Together these used 3.3 vCPU-hours."]}}